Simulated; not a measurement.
{"formula": "CsMgF3", "space_group": "Pm-3m", "property": "phonon spectrum", "method": {"name": "harmonic phonons by finite displacements in r²SCAN", "program": "The DFT code for the forces and phonopy 4.13 for the interpolation, with our own scripts for the force constants and sums", "known_error": "In our tests of r²SCAN on insulators without moments, the highest optical frequency at Γ, without any longitudinal shift, was typically 1.3% from the measured one (91 crystals) and the entropy at 298 K 1.2% (62), with nine in ten within about 6 and 4%, but one soft polar mode was 30% too low."}, "notes": ["The force constants are from frozen waves at 14 distinct wavevectors, on a superlattice that is at least 23 Å across.", "The LO–TO splitting is from Born charges and ε∞ found by perturbation theory with r²SCAN.", "The optical frequencies at Γ are without the shift of the longitudinal modes.", "The sums over the modes are given whether or not the crystal survives to each temperature, and leave out anharmonicity and thermal expansion.", "An instability between the calculated wavevectors could be missed, as could a weak one to a uniform strain.", "The Debye temperature is that of a Debye spectrum with the same mean frequency, and can lie far from the usual one, which rests on the sound waves.", "The dispersion's lines are in the reciprocal axes of the conventional cell, and run from Γ up to the wave that doubles the primitive cell. A point with * is interpolated, which is least sure for the lowest branches, and can make a real mode imaginary. At ζ = 0 the longitudinal modes have their shift for that direction.", "The remaining notes are on the crystal's structure and ground state.", "A real form can lie above another if it is made at high pressure or temperature. DFT can also misrank two forms, as r²SCAN puts rutile above anatase, and hcp Co above bcc.", "The gap of a halide in r²SCAN is typically 25 to 35% too narrow, by our tests."], "caution": "The crystal's structure or ground state is in some doubt; see the notes after the results.", "structure": {"cell": {"a": 4.193}, "sites": [["Cs", "1a", 0, 0, 0], ["Mg", "1b", 0.5, 0.5, 0.5], ["F", "3c", 0, 0.5, 0.5]], "relaxed_in": "r²SCAN", "starting_structure": "a calculated one from the Materials Project"}, "values": {"has_imaginary_modes": false, "highest_frequency_cm-1": 436, "optical_frequencies_at_gamma_cm-1": [158, 158, 158, 230, 230, 230, 267, 267, 267, 303, 303, 303], "highest_longitudinal_frequency_at_gamma_cm-1": 436, "frequencies_at_zone_boundary_cm-1": {"M": [87, 87, 97, 190, 200, 208, 226, 226, 246, 246, 281, 312, 335, 335, 357], "X": [90, 90, 119, 160, 160, 215, 239, 239, 242, 265, 265, 294, 294, 309, 422], "R": [99, 99, 99, 189, 189, 194, 194, 194, 276, 276, 276, 317, 317, 317, 385]}, "dispersion_cm-1": {"(ζ, 0, 0)": {"ζ = 0": [0, 0, 0, 158, 158, 167, 230, 230, 230, 267, 267, 303, 303, 303, 436], "ζ = 1/8*": [33, 33, 46, 158, 158, 174, 231, 231, 232, 267, 267, 302, 302, 304, 435], "ζ = 1/4": [62, 62, 85, 159, 159, 192, 234, 234, 236, 266, 266, 299, 299, 304, 431], "ζ = 3/8*": [82, 82, 110, 160, 160, 209, 238, 238, 240, 266, 266, 296, 296, 307, 425], "ζ = 1/2": [90, 90, 119, 160, 160, 215, 239, 239, 242, 265, 265, 294, 294, 309, 422]}, "(ζ, ζ, 0)": {"ζ = 0": [0, 0, 0, 158, 158, 167, 230, 230, 230, 267, 267, 303, 303, 303, 436], "ζ = 1/8*": [33, 46, 70, 159, 165, 171, 228, 232, 237, 266, 273, 296, 301, 310, 429], "ζ = 1/4": [61, 80, 105, 169, 179, 193, 222, 238, 254, 262, 264, 293, 301, 326, 408], "ζ = 3/8*": [80, 94, 98, 189, 191, 209, 219, 235, 244, 256, 282, 284, 324, 340, 376], "ζ = 1/2": [87, 87, 97, 190, 200, 208, 226, 226, 246, 246, 281, 312, 335, 335, 357]}, "(ζ, ζ, ζ)": {"ζ = 0": [0, 0, 0, 158, 158, 167, 230, 230, 230, 267, 267, 303, 303, 303, 436], "ζ = 1/8": [46, 46, 85, 166, 166, 171, 225, 238, 238, 272, 272, 294, 294, 316, 424], "ζ = 1/4": [80, 80, 104, 180, 180, 213, 216, 248, 248, 262, 262, 294, 294, 333, 397], "ζ = 3/8": [96, 96, 99, 189, 189, 200, 213, 213, 268, 271, 271, 310, 310, 317, 388], "ζ = 1/2": [99, 99, 99, 189, 189, 194, 194, 194, 276, 276, 276, 317, 317, 317, 385]}}, "density_of_states": {"bin_width_cm-1": 25, "percent_of_modes": [0, 1, 3, 14, 3, 0, 5, 10, 11, 11, 16, 11, 5, 4, 2, 3, 2, 0]}, "mean_frequency_cm-1": 226, "mean_frequency_by_element_cm-1": {"Cs": 101, "Mg": 277, "F": 251}, "debye_temperature_of_the_mean_frequency_K": 434, "widest_gap_cm-1": 39, "branch_groups": [{"branches": 3, "range_cm-1": [0, 119], "kinetic_energy_percent": {"Cs": 90}}, {"branches": 12, "range_cm-1": [158, 436], "kinetic_energy_percent": {"F": 73, "Mg": 24}}], "zero_point_energy_meV_per_atom": 42.0, "vibrational_free_energy_meV_per_atom": {"50 K": 42, "100 K": 40, "200 K": 26, "298 K": 3, "600 K": -109, "1000 K": -315}, "vibrational_entropy_J_per_K_mol_atoms": {"50 K": 1.9, "100 K": 7.1, "200 K": 18.2, "298 K": 26.7, "600 K": 43.1, "1000 K": 55.6}, "isochoric_heat_capacity_J_per_K_mol_atoms": {"50 K": 4.1, "100 K": 11.7, "200 K": 19.8, "298 K": 22.3, "600 K": 24.3, "1000 K": 24.7}, "isochoric_specific_heat_at_298_K_J_per_g_K": 0.522, "mean_on_site_force_constant_N_per_m": {"Cs": 92, "Mg": 118, "F": 75}, "rms_displacement_along_one_axis_at_298_K_Å": {"Cs": 0.087, "Mg": 0.084, "F": 0.097}, "rms_displacement_along_one_axis_at_0_K_Å": {"Cs": 0.037, "Mg": 0.053, "F": 0.062}}, "ground_state": {"method": "r²SCAN", "program": "dft", "energy_above_hull_meV_per_atom": 48, "magnetic_order": "none"}, "notes_on_the_results": {"notes": ["The zone's boundary is listed only where a wave doubles the cell. The softest mode there has 89% of its kinetic energy on Cs. Cs moves furthest.", "The remaining notes are on the crystal's structure and ground state.", "Another structure of this formula, one from Alexandria in space group R-3m, lies 47 meV per atom below the crystal."]}, "run_times": {"this_property": ["r²SCAN single point, 25 runs: from 5 s (5 atoms, 128 k-points) to 20 s (20 atoms, 32 k-points) on 4 vCPUs (AMD EPYC), summing to 5.3 min.", "r²SCAN single point, 14 runs (40 atoms, 16 k-points): 11 to 15 s each on 16 vCPUs (AMD EPYC), summing to 3.0 min.", "r²SCAN DFPT permittivity and Born charges with their ground state (5 atoms, 128 k-points, further k-points of its own for the field's response): 6 s on 4 vCPUs (AMD EPYC).", "phonopy, phonon spectrum and thermal properties from given force constants (5 atoms): 2 s on 4 vCPUs (AMD EPYC).", "phonopy, phonon density of states from given force constants (5 atoms): 5 s on 4 vCPUs (AMD EPYC).", "phonopy, phonon dispersion from given force constants (5 atoms): 1 s on 4 vCPUs (AMD EPYC).", "Together these used 70 vCPU-minutes."]}}